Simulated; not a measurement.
{"formula": "Ba2CuF6", "space_group": "C2/m", "property": "band gap", "method": {"name": "HSE06, without phonons or spin–orbit coupling", "program": "dft", "known_error": "In our tests on 44 magnetic insulators of 3d metals, HSE06 missed the measured gap, mostly an edge of absorption, by 0.7 eV on average, and was usually too wide."}, "notes": ["Whether the gap is direct is judged in the zone of the magnetic cell, which is twice as large as the crystal's primitive cell and folds its bands.", "Excitations within a partly filled d shell can absorb light far below this gap.", "The remaining notes are on the crystal's structure and ground state.", "r²SCAN can choose the wrong magnetic order, or give one to a crystal that really has none."], "caution": "The crystal's structure or ground state is in some doubt; see the notes after the results.", "values": {"band_gap_eV": 4.41, "gap_type": "direct", "least_direct_gap_eV": 4.41, "sizes_of_the_largest_moments_within_atomic_spheres_μB": {"Cu": 0.82}}, "structure": {"cell": {"a": 9.783, "b": 5.909, "c": 4.503, "beta": 90.51}, "sites": [["Ba", "4i", 0.3331, 0, 0.7328], ["Cu", "2a", 0, 0, 0], ["F", "4i", 0.161, 0, 0.2313], ["F", "8j", 0.0919, 0.2649, 0.7651]], "relaxed_in": "r²SCAN", "starting_structure": "a calculated one from the Alexandria database"}, "ground_state": {"method": "r²SCAN", "program": "dft", "energy_above_hull_meV_per_atom": 29, "band_gap_eV": 1.19, "magnetic_order": "antiferromagnetic", "kind_of_order_is_decided_in_this_method": false}, "notes_on_the_results": {"notes": ["The remaining notes are on the crystal's structure and ground state.", "The crystal's relaxation began in space group P-3m1 with 9 atoms in the primitive cell, and didn't keep that symmetry.", "The crystal lies 29 meV per atom above another structure of this formula, a measured one (COD 7221242) in space group Cmce.", "The magnetic order is undecided, since the lowest states are too close to rank with confidence."]}, "run_times": {"this_property": ["HSE06 single point with band energies (18 atoms, 30 k-points, bands at 6 k-points, spin-polarised): 32 s on 16 vCPUs (AMD EPYC)."]}}